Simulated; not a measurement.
{"formula": "LiClO4·3H2O", "space_group": "P6_3mc", "property": "surface energy and band edges", "of": {"face": "(1 0 -1 0)", "termination": "2 O, with ClOH2 at 0.68 Å beneath it as cut"}, "method": {"name": "r²SCAN+rVV10 on a slab, with HSE06 for the band edges that are marked so", "program": "dft", "known_error": "In our tests on ten faces, ionisation energies were on average 0.4 eV off in HSE06 and 0.8 in r²SCAN, and up to 1.1 and 1.7 too low (MgO), and seven faces' affinities 0.3 and 0.4 eV off on average, and up to 0.9 and 1.2; the surface energy is untested."}, "notes": ["The band edges are the crystal's own, and leave out the face's states in the gap.", "Layers, chains or molecules can stay where the learned potential left them, with forces under the limit, so the outer atoms' moves are unsure.", "The cut breaks only hydrogen bonds, 10.1 H···O (1.98 Å) per nm², for the two new faces together.", "The slab is bare and stoichiometric. A learned potential (PET-OMat) chose its cut and starting positions, from which r²SCAN+rVV10 relaxed it, with its middle held. A reconstruction may have been missed.", "The remaining notes are on the crystal's structure and ground state.", "The gap in r²SCAN+rVV10 is typically 20 to 30% too narrow, by our tests."], "caution": "Some of these results are doubtful; see the notes after them.", "structure": {"cell": {"a": 7.566, "c": 5.254}, "sites": [["Li", "2a", 0, 0, 0], ["H", "12d", 0.0653, 0.3345, 0.2561], ["Cl", "2b", "1/3", "2/3", 0.7268], ["O", "2b", "1/3", "2/3", 0.4525], ["O", "6c", 0.1227, 0.8773, 0.2499], ["O", "6c", 0.4375, 0.5625, 0.8218]], "relaxed_in": "r²SCAN+rVV10", "starting_structure": "a measured one from the Crystallography Open Database", "slab": {"atoms": 90, "thickness_A": 19.7, "surface_cell": {"a": 5.25, "b": 7.57, "gamma": 90.0}}}, "values": {"surface_energy_J_per_m2": 0.24, "ionisation_energy_eV": 8.2, "electron_affinity_eV": 1.86, "ionisation_energy_hse06_eV": 9.14, "electron_affinity_hse06_eV": 1.39, "gap_at_face_eV": 6.09, "filled_surface_states_above_valence_top_eV": 0.26, "tensile_surface_stress_averaged_over_directions_N_per_m": 0.3, "outer_atoms_move_out_from_slab_middle_A": {"O": -0.11}}, "ground_state": {"method": "r²SCAN+rVV10", "program": "dft", "energy_above_hull_meV_per_atom": 9, "magnetic_order": "none"}, "notes_on_the_results": {"notes": ["Those differ slightly, which adds to the error of any difference between the runs, and can by itself fail a check.", "The gap is wider than any in our tests, so the band edges may be off by more than in those.", "Another cut of this face gives 0.38 J/m².", "The remaining notes are on the crystal's structure and ground state.", "Its volume ends 7% smaller than in the measured structure from which it began. The calculation leaves out thermal and zero-point expansion."]}, "run_times": {"this_property": ["The learned potential PET-OMat, first guess at the structure, which DFT may not use (30 atoms): 11 s on 4 vCPUs (AMD EPYC).", "The learned potential PET-OMat, screening and relaxations of candidate slabs, 6 runs: from 3.1 min (at most 128 atoms, 1 face) to 9.7 min (at most 200 atoms, 5 faces) on 16 vCPUs (AMD EPYC), summing to 35 min.", "r²SCAN+rVV10 relaxation in a fixed cell, 6 runs (cell with vacuum): from 25 s (60 atoms, 12 k-points, 7 steps) to 69 s (90 atoms, 8 k-points, 13 steps) on 16 vCPUs (Intel Xeon), summing to 4.6 min.", "r²SCAN+rVV10 single point, 15 runs: from 14 s (90 atoms, 3 k-points, cell with vacuum) to 4.5 min (150 atoms, 64 k-points, cell with vacuum) on 16 vCPUs, summing to 16 min.", "r²SCAN+rVV10 single point, 7 runs: from 12 s (30 atoms, 45 k-points) to 36 s (60 atoms, 6 k-points, cell with vacuum) on 4 vCPUs (Intel Xeon), summing to 3.3 min.", "r²SCAN+rVV10 single point with band energies, 3 runs (cell with vacuum): from 42 s (90 atoms, 12 k-points, bands at 22 k-points) to 88 s (150 atoms, 8 k-points, bands at 18 k-points) on 16 vCPUs, summing to 3.4 min.", "r²SCAN+rVV10 single point with band energies (30 atoms, 36 k-points, bands at 1 k-point): 14 s on 4 vCPUs (Intel Xeon).", "HSE06 single point, 4 runs: from 11 s (30 atoms, 36 k-points) to 68 s (90 atoms, 3 k-points, cell with vacuum) on 16 vCPUs, summing to 2.6 min.", "r²SCAN+rVV10 single point, 2 runs (150 atoms, cell with vacuum): 5.4 min (9 k-points) and 21 min (64 k-points) on 16 vCPUs (Intel Xeon).", "Together these used 24 vCPU-hours.", "These runs were for 8 cuts of its faces together."]}}